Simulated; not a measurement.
{"formula": "PtGe", "space_group": "C2/m", "property": "orbital make-up of the electronic states", "method": {"name": "r²SCAN, with Löwdin's projections of the states", "program": "our DFT code", "known_error": "In our tests on 61 crystals, our DFT code and VASP agreed within 0.05 eV on a centre and 1 point on a share nine times in ten, but another choice of orbitals often changes a share by 10 to 60% of itself, and typically moves a centre by 0.1 eV, or by 0.3 for an early metal's d and 0.7 for a metal's p."}, "notes": ["Our DFT code projects the states on free atoms' orbitals, made orthogonal by Löwdin's method, and our own script averages over energy, so counts and shares are approximate.", "A shell's centre is the mean energy of the middle 80% of its filled states, over all its element's atoms, and its marks are the means around their 10% and 90% points. Its count includes its share of the bonds, so a formally empty shell has one too.", "Energies are from the Fermi level, and states are counted down to −12 eV, or −17 for Ge 4s and Ge 4p. A shell may have gaps between its marks, so its centre is a mean and needn't be a level. Weight in a distant band can pull a mark far out, and the centre too.", "Densities of states are of both spins, and are converged to about 5%, except beside narrow peaks and in dips. Those at the Fermi level are averaged over about 0.1 eV, so beside a steep edge they take in its tail.", "The rest of the states lies in shells that aren't named, such as most elements' outer s, or in no orbital, as between the atoms. Most metals' empty p shells aren't projected on, so their neighbours' counts and shares take in part of that weight.", "These states are calculated without spin–orbit coupling, which would split Pt 5d."], "structure": {"cell": {"a": 13.502, "b": 3.736, "c": 5.675, "beta": 108.46}, "sites": [["Pt", "2a", 0, 0, 0], ["Pt", "2c", 0, 0, 0.5], ["Pt", "4i", 0.2486, 0, 0.3077], ["Ge", "4i", 0.1695, 0, 0.8505], ["Ge", "4i", 0.4093, 0, 0.6865]], "relaxed_in": "r²SCAN", "starting_structure": "a calculated one from the Alexandria database"}, "values": {"filled_shells": {"Pt 5d": {"electrons_per_atom": 9.0, "centre_eV": -4.03, "lower_mark_eV": -6.4, "upper_mark_eV": -2.1}, "Ge 4s": {"electrons_per_atom": 1.5, "centre_eV": -9.15, "lower_mark_eV": -11.5, "upper_mark_eV": -2.4}, "Ge 4p": {"electrons_per_atom": 2.6, "centre_eV": -4.38, "lower_mark_eV": -7.9, "upper_mark_eV": -0.9}}, "states_at_the_fermi_level_per_eV_per_atom": 0.31, "mean_states_per_eV_per_atom_in_ranges_from_the_fermi_level": {"−1.5 to 0 eV": 0.36, "−0.3 to 0 eV": 0.32, "0 to 0.3 eV": 0.32, "0 to 1.5 eV": 0.33}, "shares_at_the_fermi_level_percent": {"Ge 4p": 43, "Pt 5d": 39, "Ge 4s": 10, "the rest": 8}, "states_at_the_fermi_level_per_eV_per_atom_of_its_element": {"Pt 5d": 0.24, "Ge 4s": 0.065, "Ge 4p": 0.27}}, "ground_state": {"method": "r²SCAN", "program": "our DFT code", "energy_above_hull_meV_per_atom": 100, "magnetic_order": "none"}, "notes_on_the_results": {"notes": ["Within 1.5 eV of the Fermi level the density of states, per eV and atom and averaged over about 0.1 eV, is highest (0.45) at +1.40 eV. Within 1.5 eV of the Fermi level it is lowest (0.26) at +0.40 eV.", "The remaining notes are on the crystal's structure and ground state.", "The crystal lies 100 meV per atom above another structure of this formula, a measured one (COD 2107071) in space group Pnma."]}, "run_times": {"this_property": ["Our DFT code, r²SCAN single point with density of states (8 atoms, 700 k-points, 3,888-point k-mesh for the density of states): 49 s on 16 vCPUs (AMD EPYC)."]}}